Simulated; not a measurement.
{"formula": "RhPt2Zn6", "space_group": "C2/m", "property": "orbital make-up of the electronic states", "method": {"name": "r²SCAN, with Löwdin's projections of the states", "program": "our DFT code", "known_error": "In our tests on 61 crystals, our DFT code and VASP agreed within 0.05 eV on a centre and 1 point on a share nine times in ten, but another choice of orbitals often changes a share by 10 to 60% of itself, and typically moves a centre by 0.1 eV, or by 0.3 for an early metal's d and 0.7 for a metal's p."}, "notes": ["Our DFT code projects the states on free atoms' orbitals, made orthogonal by Löwdin's method, and our own script averages over energy, so counts and shares are approximate.", "A shell's centre is the mean energy of the middle 80% of its filled states, over all its element's atoms, and its marks are the means around their 10% and 90% points. Its count includes its share of the bonds, so a formally empty shell has one too.", "In our tests against measurement (in arXiv:1505.05245 and arXiv:2007.11150), r²SCAN put the d states of Zn and Cd 1.6 to 3.2 eV too high.", "Energies are from the Fermi level, and states are counted down to −12 eV, or −17 for Zn 3d. A shell may have gaps between its marks, so its centre is a mean and needn't be a level. Weight in a distant band can pull a mark far out, and the centre too.", "Densities of states are of both spins, and are converged to about 5%, except beside narrow peaks and in dips. Those at the Fermi level are averaged over about 0.1 eV, so beside a steep edge they take in its tail.", "These states are calculated without spin–orbit coupling, which would split Pt 5d."], "caution": "Some of these results are doubtful; see the notes after them.", "values": {"filled_shells": {"Rh 4d": {"electrons_per_atom": 8.8, "centre_eV": -2.14, "lower_mark_eV": -5.0, "upper_mark_eV": -0.9}, "Pt 5d": {"electrons_per_atom": 9.4, "centre_eV": -3.58, "lower_mark_eV": -6.1, "upper_mark_eV": -1.7}, "Zn 3d": {"electrons_per_atom": 10.0, "centre_eV": -7.59, "lower_mark_eV": -8.3, "upper_mark_eV": -6.8}}, "states_at_the_fermi_level_per_eV_per_atom": 0.23, "mean_states_per_eV_per_atom_in_ranges_from_the_fermi_level": {"−1.5 to 0 eV": 0.52, "−0.3 to 0 eV": 0.25, "0 to 0.3 eV": 0.23, "0 to 1.5 eV": 0.27}, "shares_at_the_fermi_level_percent": {"Rh 4d": 19, "Pt 5d": 15, "Zn 3d": 2, "the rest": 64}, "states_at_the_fermi_level_per_eV_per_atom_of_its_element": {"Rh 4d": 0.39, "Pt 5d": 0.16, "Zn 3d": 0.007}}, "structure": {"cell": {"a": 8.018, "b": 3.965, "c": 8.06, "beta": 101.25}, "sites": [["Rh", "2a", 0, 0, 0], ["Pt", "4i", 0.3196, 0, 0.7646], ["Zn", "4i", 0.0057, 0, 0.3227], ["Zn", "4i", 0.3343, 0, 0.4381], ["Zn", "4i", 0.3369, 0, 0.0999]], "relaxed_in": "r²SCAN", "starting_structure": "a calculated one from the Alexandria database"}, "ground_state": {"method": "r²SCAN", "program": "our DFT code", "energy_above_hull_meV_per_atom": 49, "magnetic_order": "none"}, "notes_on_the_results": {"notes": ["Within 1.5 eV of the Fermi level the density of states, per eV and atom and averaged over about 0.1 eV, is highest (1.01) at the lower end of that range. Within 1.5 eV of the Fermi level it is lowest (0.22) at +0.50 eV.", "The rest of the states lies in shells that aren't named, such as most elements' outer s, or in no orbital, as between the atoms. At the Fermi level it is so large that the named shells are a poor description. Most metals' empty p shells aren't projected on, so their neighbours' counts and shares take in part of that weight."]}, "run_times": {"this_property": ["Our DFT code, r²SCAN single point with density of states (9 atoms, 500 k-points, 3,249-point k-mesh for the density of states): 43 s on 16 vCPUs (AMD EPYC)."]}}